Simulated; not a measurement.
{"material": "amorphous Ti₄₈Ta₂₅Ge₂₀Nb₇ oxide", "nominal_atomic_percent": {"Ge": 6.33, "Nb": 2.22, "O": 68.35, "Ta": 7.91, "Ti": 15.19}, "how_its_cells_were_made": "The learned potential PET-MAD-S 1.6 cooled 6 melts of about 99 atoms (starting temperature 2700 to 4000 K) at 60 to 87 K/ps, with its pressure corrected to DFT's, to 45% of their starting temperature, and then to 300 K in a few ps. VASP, in r²SCAN+rVV10 without spin, then relaxed each glass's atoms and volume at 0 K. Springs kept the hot anions from pairing. So fast a quench leaves more disorder than a real glass has, and the composition may really crystallise or unmix.", "cell": "Number 3 of 6. One cell's values scatter about the glass's.", "atoms_in_the_cell": {"Ge": 6, "Nb": 2, "O": 67, "Ta": 8, "Ti": 15}, "structure": {"method": "A learned potential's quench, last relaxed in r²SCAN+rVV10 by our DFT code.", "cubic_cell_side_angstrom": 10.835, "positions_angstrom": {"Ge": [[9.88, 9.42, 8.49], [9.99, 6.3, 2.02], [6.47, 7.76, 10.74], [7.48, 2.81, 5.67], [0.9, 9.61, 4.99], [7.82, 5.51, 8.97]], "Nb": [[10.44, 4.32, 6.54], [4.11, 2.97, 6.53]], "O": [[2.18, 6.5, 5.48], [6.5, 5.2, 4.47], [2.3, 2.45, 6.35], [7.91, 2.91, 1.44], [9.58, 2.31, 9.75], [3.06, 3.9, 1.25], [1.14, 6.95, 9.23], [0.75, 6.93, 2.87], [2.5, 0.28, 7.84], [7.4, 7.63, 4.01], [10.72, 0.16, 8.31], [3.97, 9.5, 5.48], [9.35, 8.04, 2.12], [6.56, 0.89, 1.22], [4.01, 1.43, 2.17], [3.09, 7.34, 7.7], [10.48, 0.54, 0.7], [5.15, 5.34, 2.08], [2.74, 7.0, 0.79], [0.58, 0.4, 5.5], [4.14, 4.83, 6.59], [4.16, 3.05, 4.5], [2.66, 9.15, 9.8], [5.11, 1.21, 6.18], [3.51, 7.29, 3.21], [6.16, 3.52, 6.54], [5.16, 7.15, 5.75], [1.58, 8.72, 6.31], [7.79, 6.79, 10.14], [10.28, 4.95, 3.19], [7.0, 2.16, 4.11], [10.61, 6.2, 5.79], [8.63, 10.42, 2.45], [0.95, 9.05, 1.21], [4.81, 0.17, 9.64], [4.99, 7.46, 9.86], [7.23, 1.36, 9.27], [3.83, 9.57, 1.47], [6.27, 7.73, 1.62], [0.06, 3.13, 1.37], [5.95, 9.68, 7.39], [9.77, 8.95, 10.17], [8.71, 4.05, 5.81], [6.9, 9.4, 10.36], [0.98, 5.12, 7.67], [0.56, 3.88, 5.0], [2.42, 4.81, 3.38], [1.54, 2.1, 3.36], [9.49, 5.12, 8.54], [8.15, 1.58, 6.71], [6.97, 5.98, 7.55], [8.38, 10.3, 8.25], [5.02, 2.89, 10.82], [1.92, 9.58, 3.61], [7.56, 10.11, 5.18], [7.2, 4.09, 9.76], [5.64, 10.44, 3.59], [10.57, 2.51, 7.34], [3.39, 5.27, 9.71], [10.14, 8.94, 4.64], [8.21, 5.69, 2.01], [10.47, 5.86, 0.39], [1.19, 3.78, 9.92], [2.18, 1.56, 10.41], [9.51, 1.91, 3.47], [3.87, 2.8, 8.46], [10.24, 8.04, 7.56]], "Ta": [[3.11, 7.31, 9.66], [5.6, 10.38, 5.63], [6.7, 6.22, 2.86], [3.14, 2.89, 2.98], [3.21, 3.49, 10.13], [8.46, 9.14, 3.9], [6.8, 2.53, 10.74], [10.08, 9.59, 1.04]], "Ti": [[0.26, 2.13, 10.77], [7.89, 1.54, 2.64], [10.78, 3.08, 3.19], [1.16, 1.2, 6.99], [2.52, 8.57, 2.2], [0.98, 7.04, 7.15], [0.99, 5.76, 4.27], [5.06, 10.83, 1.98], [3.02, 0.08, 9.53], [6.45, 10.44, 8.96], [0.26, 5.36, 9.6], [9.07, 1.33, 8.25], [3.42, 5.83, 2.1], [3.5, 7.76, 5.92], [5.86, 5.49, 6.17]]}}, "density": {"method": "The volume that VASP's r²SCAN+rVV10 gave after the learned potential's quench.", "known_error": "It was 4% from the measured density (root mean square) in 45 oxide glasses and dense films.", "g_per_cm3": 5.04}, "thermal_conductivity": {"method": "Calculated by the harmonic theory of Allen and Feldman, in r²SCAN+rVV10 without spin, by our plane-wave PAW DFT code. That relaxed the cell's atoms again at its volume, to 0.003 eV/Å, and found its force constants by perturbation theory, at 500 eV and Γ. They were interpolated to 4×4×4 wavevectors, with the long-ranged forces of the Born charges. A mode's diffusivity sums its couplings to the others by the heat flux, and we gave that sum's delta function a Gaussian's standard deviation of 1.2 meV, which is four spacings of the lower half of the modes. The modes have Bose–Einstein statistics, and the structure is frozen at every temperature. Anharmonicity, the long free paths of sound waves, any electrons' heat and a film's interfaces are left out.", "known_error": "It usually reads low, and it failed its check on films. For about 55 bulk oxide glasses at room temperature, it gave a median 0.8 of the measured value, and 0.65 to 1.1 for eight in ten. About a quarter of those were measured as diffusivities, which we multiplied by our own heat capacities. For 19 oxide and nitride films the median was 0.8 too, but that range was 0.5 to 1.6, and it predicted the changes between one laboratory's films no better than assuming none. In–Zn and In–Ga–Zn oxides read 0.45 to 0.75, and no oxide of Hf or Zr could be checked. Other temperatures are nearly unchecked, and the cold values can be much lower still, as Si₃N₄'s was at 100 K.", "at_300_k_w_per_m_k": 0.84, "along_x_y_and_z_at_300_k_w_per_m_k": [0.823, 0.825, 0.872], "by_temperature_w_per_m_k": {"100 K": 0.425, "150 K": 0.586, "200 K": 0.698, "250 K": 0.78, "300 K": 0.84, "400 K": 0.919, "500 K": 0.966, "600 K": 0.995}}, "dielectric_response": {"method": "Perturbation theory in r²SCAN+rVV10 by our DFT code, on a shifted 2×2×2 mesh, with the ions' part from the harmonic modes at Γ. One soft mode can dominate that part in a cell.", "known_error": "These weren't themselves checked against measurements. In 356 oxide cells both constants were a median 2% above those of a method in VASP, whose static constant erred by about 25% against measured oxides. That one was 1.6 to 1.8 times too high for five of nine films with much La or Zr, and only 0.4 to 0.6 of the four highest measured constants, those of Nb₂O₅, SrTa₂O₆, LaLuO₃ and a bismuth borate.", "electronic_dielectric_constant": 4.44, "static_dielectric_constant": 16.9, "mean_born_charges_e": {"Ge": 4.25, "Nb": 6.64, "O": -2.43, "Ta": 6.23, "Ti": 4.95}}, "run_times": ["r²SCAN+rVV10 relaxation, perturbation theory with a field and Allen–Feldman sums in our DFT code (98 atoms): 541 s on 16 vCPUs (AMD EPYC)."]}